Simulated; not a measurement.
{"formula": "Sc4CoNi2Pt", "space_group": "R-3m", "property": "magnetic ordering temperature, exchange couplings and magnons", "method": {"name": "r²SCAN linear response, with a classical Monte Carlo", "program": "The DFT code and UppASD 6.0.2"}, "notes": ["The spins are turned slightly, with all the electrons free to relax, and the energy is mapped on E = −Σ J e·e over pairs of unit vectors, so a positive J favours parallel spins.", "The Curie–Weiss temperature is much rougher than an ordering temperature, and can have the wrong sign where couplings compete.", "A coupling's neighbours are the number of such pairs that an atom of its first site has, on average.", "An element's sites are numbered as they come in the structure.", "The values leave out spin–orbit coupling.", "The remaining notes are on the crystal's structure and ground state.", "r²SCAN puts the magnetic metals Cr, Fe and Co too low in energy beside many of their compounds, so one that has been made can seem unstable, most of all where that element is among its competing phases.", "r²SCAN can give a metal moments that are too large, or that the real one lacks, and can choose the wrong order."], "caution": "Some of these results are doubtful; see the notes after them.", "values": {"neel_temperature_K": 402, "mean_field_temperature_K": 442, "curie_weiss_temperature_K": -49, "model_keeps_the_order": true, "magnon_bandwidth_meV": 210, "mean_spins_with_what_they_induce_μB": {"Co": 1.29}, "chief_couplings": [{"pair": "Co–Co", "distance_Å": 4.51, "neighbours": 6, "spins": "parallel", "J_meV": 7.54}, {"pair": "Co–Co", "distance_Å": 7.82, "neighbours": 6, "spins": "parallel", "J_meV": -0.36}, {"pair": "Co–Co", "distance_Å": 7.82, "neighbours": 6, "spins": "opposed", "J_meV": 0.14}, {"pair": "Co–Co", "distance_Å": 9.02, "neighbours": 6, "spins": "opposed", "J_meV": -0.47}, {"pair": "Co–Co", "distance_Å": 9.02, "neighbours": 6, "spins": "parallel", "J_meV": 0.4}, {"pair": "Co–Co", "distance_Å": 10.09, "neighbours": 12, "spins": "opposed", "J_meV": -1.62}, {"pair": "Co–Co", "distance_Å": 12.76, "neighbours": 6, "spins": "opposed", "J_meV": -7.65}, {"pair": "Co–Co", "distance_Å": 13.53, "neighbours": 6, "spins": "parallel", "J_meV": 0.95}, {"pair": "Co–Co", "distance_Å": 13.53, "neighbours": 12, "spins": "opposed", "J_meV": 0.23}]}, "structure": {"cell": {"a": 4.509, "c": 22.136}, "sites": [["Sc", "6c", 0, 0, 0.1225], ["Sc", "6c", 0, 0, 0.3727], ["Co", "3a", 0, 0, 0], ["Ni", "6c", 0, 0, 0.2508], ["Pt", "3b", 0, 0, 0.5]], "relaxed_in": "r²SCAN", "starting_structure": "a calculated one from the Alexandria database"}, "ground_state": {"method": "r²SCAN", "program": "dft", "energy_above_hull_meV_per_atom": 10, "magnetic_order": "antiferromagnetic"}, "notes_on_the_results": {"notes": ["In this calculation it is a metal. The moments on Sc1 (0.12 μB), Sc2 (0.24 μB) and Ni (0.42 μB) count as induced, and not as spins. Induced moments are by Hirshfeld's partitioning.", "All of one atom's couplings add up to: Co +114 meV. In such a sum each counts as positive where it favours this order. The model fades them out between 12 and 24 Å, and each sum is of the faded ones, though the chief couplings are given whole. In the model, parallel spins lie 63 meV per spin above this order, with the structure held.", "In the model this order is stable against every small turn, so no spiral, canting or other order lies lower.", "The magnons are from linear spin-wave theory without anisotropy, and long waves travel at 120 km/s. But the long waves depend too much on distant couplings for that to be given as a value. The higher magnons would be broadened by the electrons' spin flips.", "The response is on a k-mesh of 432 points, with a smearing of 0.1 eV.", "A metal's distant couplings converge slowly. In our test on 142 metals of up to 16 atoms, by the force theorem, a k-mesh 1.5 times as fine, with the couplings faded out by 36 Å, changed the mean-field temperature by a median 1%. It changed those stiffnesses and magnon speeds that we would give as values by a median 3%, and one in ten by over 14%, and it reversed the order's stability against small turns in 9 of the metals."]}, "run_times": {"this_property": ["r²SCAN single point (16 atoms, 100 k-points, spin-polarised, light settings): 26 s on 4 vCPUs (AMD EPYC).", "r²SCAN single point with exchange couplings (16 atoms, 432 k-points, spin-polarised): 7.4 min on 16 vCPUs (Intel Xeon).", "UppASD, classical Heisenberg Monte Carlo temperature scan with the model's ground state and spin waves (2 spins and 476 couplings per cell, supercells of some thousands of spins): 3.0 min on 2 vCPUs (AMD EPYC).", "Together these used 2.1 vCPU-hours."]}}